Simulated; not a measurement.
{"formula": "NbCoB3", "space_group": "Cmcm", "property": "orbital make-up of the electronic states", "method": {"name": "r²SCAN, with Löwdin's projections of the states", "program": "our DFT code", "known_error": "In our tests on 61 crystals, our DFT code and VASP agreed within 0.05 eV on a centre and 1 point on a share nine times in ten, but another choice of orbitals often changes a share by 10 to 60% of itself, and typically moves a centre by 0.1 eV, or by 0.3 for an early metal's d and 0.7 for a metal's p."}, "notes": ["Our DFT code projects the states on free atoms' orbitals, made orthogonal by Löwdin's method, and our own script averages over energy, so counts and shares are approximate.", "A shell's centre is the mean energy of the middle 80% of its filled states, over all its element's atoms, and its marks are the means around their 10% and 90% points. Its count includes its share of the bonds, so a formally empty shell has one too.", "Energies are from the Fermi level, and states are counted down to −12 eV, or −17 for Nb 4d and B 2p. A shell may have gaps between its marks, so its centre is a mean and needn't be a level. Weight in a distant band can pull a mark far out, and the centre too.", "Densities of states are of both spins, and are converged to about 5%, except beside narrow peaks and in dips. Those at the Fermi level are averaged over about 0.1 eV, so beside a steep edge they take in its tail.", "The rest of the states lies in shells that aren't named, such as most elements' outer s, or in no orbital, as between the atoms. Most metals' empty p shells aren't projected on, so their neighbours' counts and shares take in part of that weight.", "The remaining notes are on the crystal's structure and ground state.", "r²SCAN puts the magnetic metals Cr, Fe and Co too low in energy beside many of their compounds, so one that has been made can seem unstable, most of all where that element is among its competing phases."], "structure": {"cell": {"a": 3.184, "b": 17.766, "c": 3.06}, "sites": [["Nb", "4c", 0, 0.077, 0.25], ["Co", "4c", 0, 0.7945, 0.25], ["B", "4c", 0, 0.3697, 0.25], ["B", "4c", 0, 0.4743, 0.25], ["B", "4c", 0, 0.6827, 0.25]], "relaxed_in": "r²SCAN", "starting_structure": "a calculated one, made by putting other elements into a structure from the Materials Project or the Crystallography Open Database and relaxing it with the learned potential PET-OMat"}, "values": {"filled_shells": {"Nb 4d": {"electrons_per_atom": 4.1, "centre_eV": -4.67, "lower_mark_eV": -10.2, "upper_mark_eV": -1.1}, "Co 3d": {"electrons_per_atom": 7.8, "centre_eV": -2.39, "lower_mark_eV": -5.0, "upper_mark_eV": -0.8}, "B 2p": {"electrons_per_atom": 2.5, "centre_eV": -5.84, "lower_mark_eV": -10.4, "upper_mark_eV": -3.0}}, "states_at_the_fermi_level_per_eV_per_atom": 0.26, "mean_states_per_eV_per_atom_in_ranges_from_the_fermi_level": {"−1.5 to 0 eV": 0.48, "−0.3 to 0 eV": 0.26, "0 to 0.3 eV": 0.29, "0 to 1.5 eV": 0.35}, "shares_at_the_fermi_level_percent": {"Co 3d": 48, "Nb 4d": 33, "B 2p": 16, "the rest": 3}, "states_at_the_fermi_level_per_eV_per_atom_of_its_element": {"Nb 4d": 0.44, "Co 3d": 0.63, "B 2p": 0.071}}, "ground_state": {"method": "r²SCAN", "program": "our DFT code", "energy_above_hull_meV_per_atom": 9, "magnetic_order": "none"}, "notes_on_the_results": {"notes": ["Within 1.5 eV of the Fermi level the density of states, per eV and atom and averaged over about 0.1 eV, is highest (1.13) at −1.45 eV. It stays above half of that from −1.73 to −1.32 eV, which reaches beyond those 1.5 eV. Within 1.5 eV of the Fermi level it is lowest (0.22) at −0.55 eV."]}, "run_times": {"this_property": ["Our DFT code, r²SCAN single point with density of states (10 atoms, 1,452 k-points, 21×21×21 k-mesh for the density of states): 33 s on 16 vCPUs (AMD EPYC)."]}}